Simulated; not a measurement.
{"formula": "KNa2GaI4", "space_group": "P2/m", "property": "Bader charges", "method": {"name": "r²SCAN+rVV10, with Bader's analysis of the density", "program": "our DFT code", "known_error": "In our tests on over 100 crystals, our DFT code's and VASP's mean charges of an element differed by 0.01 e in the median, and by about 0.3 e at most, in perchlorates, where our DFT code's match a calculation with all the electrons."}, "notes": ["A Bader charge is not an oxidation state: in a salt it's usually smaller, and in an alloy it also counts how the atoms share the space.", "Our own script averages the atoms' charges, and gives any maximum of the density on a bond between two like atoms of a non-metal or metalloid to those atoms.", "The values leave out spin–orbit coupling.", "The remaining notes are on the crystal's structure and ground state.", "The gap of a halide in r²SCAN+rVV10 is typically 25 to 35% too narrow, by our tests."], "values": {"mean_charges_e": {"K": 0.81, "Na": 0.87, "Ga": 0.57, "I": -0.78}, "mean_basin_volumes_Å3": {"K": 21.5, "Na": 10.4, "Ga": 26.0, "I": 54.6}}, "structure": {"cell": {"a": 8.036, "b": 4.639, "c": 8.142, "beta": 109.2}, "sites": [["K", "1a", 0, 0, 0], ["Na", "1f", 0, 0.5, 0.5], ["Na", "1g", 0.5, 0, 0.5], ["Ga", "1e", 0.5, 0.5, 0], ["I", "2m", 0.2531, 0, 0.7362], ["I", "2n", 0.264, 0.5, 0.2696]], "relaxed_in": "r²SCAN+rVV10", "starting_structure": "a calculated one from the Alexandria database"}, "ground_state": {"method": "r²SCAN+rVV10", "program": "our DFT code", "energy_above_hull_meV_per_atom": 61, "magnetic_order": "none"}, "run_times": {"this_property": ["Our DFT code, r²SCAN+rVV10 single point with Bader charges (8 atoms, 140 k-points): 38 s on 4 vCPUs (Intel Xeon)."]}}